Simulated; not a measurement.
{"formula": "LaRuGeSi2", "space_group": "I4mm", "property": "plasma frequency and Fermi velocity", "method": {"name": "r²SCAN", "program": "The DFT code and BoltzTraP2 26.3.1", "known_error": "In our tests on 28 metals, its plasma frequencies missed the measured ones by 13% in the median and were mostly too high, most of all in the magnets Fe and FeSn, at 1.7 and 2.6 times the measured."}, "notes": ["BoltzTraP2 interpolated the bands from 180 irreducible k-points. The sums over the Fermi surface are at 300 K, without spin–orbit coupling. The plasma frequency is Drude's, unscreened. All electrons are taken to have one mean free path λ, which isn't calculated. Correlations that make electrons heavier are left out."], "structure": {"cell": {"a": 4.293, "c": 10.15}, "sites": [["La", "2a", 0, 0, 0], ["Ru", "2a", 0, 0, 0.3368], ["Ge", "2a", 0, 0, 0.5769], ["Si", "4b", 0, 0.5, 0.2395]], "relaxed_in": "r²SCAN", "starting_structure": "a calculated one from the Open Quantum Materials Database"}, "values": {"plasma_frequency_eV": 4.06, "rms_fermi_velocity_1e5_m_per_s": 5.49, "resistivity_times_mean_free_path_1e-16_ohm_m2": 17.8, "lowest_plasma_frequency_eV": 3.63, "highest_plasma_frequency_eV": 4.81, "resistivity_times_mean_free_path_along_best_axis_1e-16_ohm_m2": 12.8, "resistivity_times_mean_free_path_along_worst_axis_1e-16_ohm_m2": 22.1}, "ground_state": {"method": "r²SCAN", "program": "dft", "energy_above_hull_meV_per_atom": 44, "magnetic_order": "none"}, "notes_on_the_results": {"notes": ["The plasma frequency is 3.63 eV in the ab plane and 4.81 along c, with a root mean square of 4.06. On their own k-mesh, these sums have 0.39 states per eV and atom at the Fermi level.", "The resistivity times λ is 22.1 × 10⁻¹⁶ Ω m² in the ab plane and 12.8 along c, with a harmonic mean of 17.8."]}, "run_times": {"this_property": ["r²SCAN single point with band energies, 3 runs (5 atoms, 512 k-points): from 15 s (bands at 89 k-points) to 27 s (bands at 320 k-points) on 4 vCPUs (AMD EPYC), summing to 61 s.", "BoltzTraP2, band interpolation and Boltzmann transport, 2 runs (5 atoms): 5 s (4 bands, 180 irreducible k-points) and 6 s (3 bands, 89 irreducible k-points) on 4 vCPUs (AMD EPYC).", "Together these used 4.8 vCPU-minutes."]}}